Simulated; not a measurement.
{"formula": "C20H40CoN4O12", "space_group": "P-1", "property": "relaxed structure and formation energy", "method": {"name": "r²SCAN+rVV10", "program": "dft", "known_error": "On molecular and organic crystals with hydrogen in our tests, none with a Hubbard U, it put 14 formation energies 0.1 eV per atom below their measured enthalpies, and made volumes 5% too small, on average. Its competing phases and elements may have used one too. Put on one zero, their energies agreed within 0.13 meV per atom in nine of ten, but about one magnetic run in fifty ended in another state."}, "notes": ["DFT took every step of the relaxation. No distortion of lower symmetry was looked for, except any that an order of spins or orbitals brings, so the crystal may be unstable against one.", "The hull is built from a list of measured and predicted phases of these elements, in the same method. Most of those were relaxed by a learned potential and then loosely by DFT, which in a few left the potential's cell as it was.", "In our tests the cohesive energies of 22 transition metals missed by 0.4 eV per atom on average, and a compound carries its elements' errors in proportion.", "The formation energy leaves out zero-point energy, which matters with so much hydrogen.", "An organic compound can lie far above the hull and still keep, since its bonds change only over high barriers.", "The groups are judged by their atoms' distances, and leave out bonds to metals.", "A label such as N1 counts that element's sites, in the structure's order.", "The formation energy is relative to N₂ molecules, H₂ molecules, ferromagnetic fcc Co (lower in r²SCAN+rVV10 than its usual form), graphite and O₂ molecules.", "Our list of phases has no other structure of this formula, so none was compared.", "Without a U, the gap in r²SCAN+rVV10 of a compound with moments on an open d shell can be several times too narrow.", "r²SCAN+rVV10 can choose the wrong magnetic order, or give one to a crystal that really has none."], "caution": "Some of these results are doubtful; see the notes after them.", "values": {"formation_energy_eV_per_atom": -0.469, "energy_above_hull_meV_per_atom": 126, "cohesive_energy_eV_per_atom": 4.44, "band_gap_eV": 1.8, "gap_is_direct": false, "least_direct_gap_eV": 1.83, "density_g_per_cm3": 1.47, "volume_Å3_per_atom": 8.62, "magnetic_order": "ferromagnetic", "kind_of_order_is_decided_in_this_method": false, "net_moment_μB_per_formula_unit": 3.0, "covalent_groups_of_non_metals_per_formula_unit": {"C3H7NO": 4, "C8H4O4": 1, "H2O": 4}, "dimensions_of_bonding": 1, "is_polar": false, "nearest_neighbours_Å": {"H–O": 0.97, "H–C": 1.08, "C–O": 1.24, "N–C": 1.33, "C–C": 1.38, "Co–O": 2.04}, "neighbours": {"N1 and N2": "3 C at 1.33 to 1.45 Å", "H1, H2, H3, H4, H5, H6, H7, H8, H10, H11, H12, H14, H15, H17, H19 and H20": "1 C at 1.08 to 1.10 Å", "H9, H13 and H16": "1 O at 0.98 to 0.99 Å, facing 1 O at 1.69 to 1.73 Å (O–H···O 160 to 176°)", "H18": "1 O at 0.97 Å, facing 1 O at 1.82 Å (O–H···O 171°)", "Co": "6 O (2 at 2.04, 2 at 2.07 and 2 at 2.11 Å) [CoO₆ octahedron]", "C1": "3 C (1 at 1.39, 1 at 1.40 and 1 at 1.50 Å)", "C2, C5, C9 and C10": "3 H at 1.08 to 1.09 Å and 1 N at 1.45 Å", "C3": "2 O at 1.26 Å (125° apart) and 1 C at 1.50 Å", "C4 and C6": "1 H at 1.08 Å and 2 C at 1.38 to 1.40 Å (C–C–C 120°)", "C7 and C8": "1 H at 1.10 Å, 1 O at 1.24 Å and 1 N at 1.33 to 1.34 Å (O–C–N 124 to 125°)", "O1 and O2": "1 C at 1.24 to 1.26 Å and 1 Co at 2.04 to 2.11 Å (C–O–Co 123 to 130°)", "O3": "2 H at 0.99 Å (110° apart) and 1 Co at 2.07 Å", "O4 and O5": "1 C at 1.24 to 1.26 Å", "O6": "2 H at 0.97 and 0.98 Å (107° apart)"}, "lowest_mixture_of_other_formulas": [{"formula": "NH3·H2O", "space_group": "Pbca", "share_of_atoms": 0.364, "formation_energy_eV_per_atom": -0.675}, {"formula": "H2O", "space_group": "R-3", "share_of_atoms": 0.312, "formation_energy_eV_per_atom": -1.067, "structure_is_from": "the Materials Project"}, {"formula": "C", "share_of_atoms": 0.247}, {"formula": "CH4", "space_group": "I-43m", "share_of_atoms": 0.065, "formation_energy_eV_per_atom": -0.258, "structure_is_from": "the Materials Project"}, {"formula": "Co", "share_of_atoms": 0.013}], "energy_above_that_mixture_meV_per_atom": 126}, "structure": {"cell": {"a": 8.148, "b": 8.767, "c": 11.291, "alpha": 79.7, "beta": 70.79, "gamma": 60.61}, "sites": [["N", "2i", 0.1562, 0.4006, 0.6378], ["N", "2i", 0.3995, 0.497, 0.8457], ["H", "2i", -0.0492, 0.6478, 0.5949], ["H", "2i", 0.0652, 0.497, 0.8178], ["H", "2i", 0.108, 0.5365, 0.2209], ["H", "2i", 0.1012, 0.2802, 0.8138], ["H", "2i", 0.1596, 0.5382, 0.4672], ["H", "2i", 0.1797, 0.6331, 0.5848], ["H", "2i", 0.2373, 0.9537, 0.6105], ["H", "2i", 0.3747, 0.2725, 0.928], ["H", "2i", 0.2801, 0.0304, 0.0131], ["H", "2i", 0.3165, 0.4312, 0.0345], ["H", "2i", 0.3337, 0.9558, 0.3795], ["H", "2i", 0.2832, 0.75, 0.7811], ["H", "2i", 0.37, 0.9419, 0.8773], ["H", "2i", 0.3177, 0.1361, 0.6501], ["H", "2i", 0.3162, 0.6324, 0.2718], ["H", "2i", 0.3384, 0.149, 0.2189], ["H", "2i", 0.5651, 0.297, 0.9524], ["H", "2i", 0.4044, 0.2039, 0.3139], ["H", "2i", 0.4852, 0.4534, 0.3429], ["H", "2i", 0.4957, 0.656, 0.311], ["Co", "1a", 0, 0, 0], ["C", "2i", 0.0552, -0.0006, 0.3691], ["C", "2i", 0.0482, 0.4098, 0.7698], ["C", "2i", 0.1113, 0.0014, 0.2288], ["C", "2i", 0.1327, 0.9759, 0.5621], ["C", "2i", 0.1092, 0.5642, 0.5668], ["C", "2i", 0.1874, 0.9755, 0.4323], ["C", "2i", 0.2768, 0.6662, 0.8653], ["C", "2i", 0.2958, 0.2487, 0.5841], ["C", "2i", 0.4141, 0.3667, 0.9466], ["C", "2i", 0.4677, 0.5641, 0.2772], ["O", "2i", -0.0152, 1.0347, 0.8193], ["O", "2i", 0.1627, 0.7282, 0.969], ["O", "2i", 0.2523, 0.0298, 0.9342], ["O", "2i", 0.2484, 0.0385, 0.1683], ["O", "2i", 0.3937, 0.2319, 0.4727], ["O", "2i", 0.417, 0.2023, 0.2253]], "relaxed_in": "r²SCAN+rVV10", "before_relaxation": {"source": "a measured one from the Crystallography Open Database", "space_group": "P-1", "cell": {"a": 8.603, "b": 8.959, "c": 11.419, "alpha": 83.6, "beta": 74.29, "gamma": 61.74}, "sites": [["N", "2i", 0.1767, 0.3912, 0.6232], ["N", "2i", 0.3775, 0.4923, 0.8823], ["H", "2i", 0.0155, 0.6336, 0.6093], ["H", "2i", 0.0229, 0.471, 0.7898], ["H", "2i", 0.0308, 0.6394, 0.2721], ["H", "2i", 0.1438, 0.2738, 0.7785], ["H", "2i", 0.1799, 0.5559, 0.4951], ["H", "2i", 0.2115, 0.5938, 0.615], ["H", "2i", 0.2192, 0.9271, 0.6062], ["H", "2i", 0.2637, 0.3462, 0.9567], ["H", "2i", 0.2689, 0.0394, 0.0121], ["H", "2i", 0.2835, 0.4443, 0.0525], ["H", "2i", 0.2967, 0.9343, 0.397], ["H", "2i", 0.3072, 0.7264, 0.8336], ["H", "2i", 0.3069, 0.9928, 0.886], ["H", "2i", 0.3367, 0.1446, 0.5737], ["H", "2i", 0.3652, 0.6388, 0.2017], ["H", "2i", 0.3773, 0.1324, 0.2152], ["H", "2i", 0.4547, 0.2866, 0.9818], ["H", "2i", 0.4607, 0.1686, 0.2956], ["H", "2i", 0.479, 0.4947, 0.2805], ["H", "2i", 0.4983, 0.6617, 0.2597], ["Co", "1a", 0, 0, 0], ["C", "2i", 0.0474, 0.004, 0.3727], ["C", "2i", 0.0692, 0.3726, 0.7396], ["C", "2i", 0.0959, 0.0106, 0.236], ["C", "2i", 0.1308, 0.9566, 0.5637], ["C", "2i", 0.1432, 0.5571, 0.5823], ["C", "2i", 0.1773, 0.9607, 0.4381], ["C", "2i", 0.282, 0.6595, 0.8966], ["C", "2i", 0.3087, 0.2548, 0.5482], ["C", "2i", 0.3419, 0.3833, 0.9761], ["C", "2i", 0.4797, 0.5817, 0.2234], ["O", "2i", 0.0097, 0.9983, 0.8168], ["O", "2i", 0.1626, 0.7307, 0.9881], ["O", "2i", 0.2285, 0.0398, 0.9518], ["O", "2i", 0.2374, 0.0233, 0.1838], ["O", "2i", 0.3888, 0.2805, 0.4476], ["O", "2i", 0.4738, 0.1134, 0.2347]]}}, "measured": ["The calculation began from the structure of COD 2212252 (Acta Crystallographica E, 2007, doi:10.1107/S1600536807002942)."], "notes_on_the_results": {"notes": ["The crystal's relaxation moved far from the starting structure.", "Its volume ends 11% smaller than in the measured structure from which it began. The calculation leaves out thermal and zero-point expansion.", "The strongest bonds, judged by their lengths, form chains and separate C₃H₇ON and H₂O groups, and the shortest contact between those is H–O at 1.72 Å. Between atoms other than H it is O–O at 2.69 Å.", "Started from a learned potential's guess instead, DFT ends with 70 of the 77 atoms over 0.15 Å from the places that are given, by up to 1.35 Å for H, in a cell that is strained by up to 4%. That is 46 meV higher for all 77 atoms together, though on another k-mesh.", "The magnetic order is undecided, since the lowest states are too close to rank with confidence. The spins lie 8.1 Å or more apart and hardly couple, so they would be paramagnetic at all but the lowest temperatures.", "The band gap is indirect, from the zone-boundary point k = (0.5, 0, 0) to the zone-boundary point k = (0, 0.5, 0.5). Both edges of the gap belong to the minority spin. The least direct gap within one spin lies at the zone-boundary point k = (0.5, 0, 0.5). Here k is in the reciprocal axes of the conventional cell."]}, "run_times": {"relaxation_and_ground_state": ["The learned potential PET-OMat, first guess at the structure, which DFT may not use (77 atoms): 61 s on 4 vCPUs (Intel Xeon).", "r²SCAN+rVV10 single point, 38 runs: from 10 s (77 atoms, 12 k-points, light settings) to 1.9 min (77 atoms, 80 k-points, spin-polarised) on 16 vCPUs (AMD EPYC), summing to 20 min.", "r²SCAN+rVV10 relaxation, 15 runs (spin-polarised): from 33 s (77 atoms, 12 k-points, 2 steps) to 4.5 min (154 atoms, 9 k-points, 20 steps) on 16 vCPUs (AMD EPYC), summing to 33 min.", "r²SCAN+rVV10 single point with band energies, 2 runs (77 atoms, 80 k-points, spin-polarised): 2.5 min (bands at 97 k-points) and 2.5 min (bands at 68 k-points) on 16 vCPUs (AMD EPYC).", "Together these used 16 vCPU-hours."]}}